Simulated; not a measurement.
{"formula": "ScRuSn", "space_group": "P4/nmm", "property": "orbital make-up of the electronic states", "method": {"name": "r²SCAN, with Löwdin's projections of the states", "program": "our DFT code", "known_error": "In our tests on 61 crystals, our DFT code and VASP agreed within 0.05 eV on a centre and 1 point on a share nine times in ten, but another choice of orbitals often changes a share by 10 to 60% of itself, and typically moves a centre by 0.1 eV, or by 0.3 for an early metal's d and 0.7 for a metal's p."}, "notes": ["Our DFT code projects the states on free atoms' orbitals, made orthogonal by Löwdin's method, and our own script averages over energy, so counts and shares are approximate.", "A shell's centre is the mean energy of the middle 80% of its filled states, over all its element's atoms, and its marks are the means around their 10% and 90% points. Its count includes its share of the bonds, so a formally empty shell has one too.", "Energies are from the Fermi level, and states are counted down to −12 eV, or −17 for Sc 3d, Sn 5s and Sn 5p. A shell may have gaps between its marks, so its centre is a mean and needn't be a level. Weight in a distant band can pull a mark far out, and the centre too.", "Densities of states are of both spins, and are converged to about 5%, except beside narrow peaks and in dips. Those at the Fermi level are averaged over about 0.1 eV, so beside a steep edge they take in its tail.", "The rest of the states lies in shells that aren't named, such as most elements' outer s, or in no orbital, as between the atoms. Most metals' empty p shells aren't projected on, so their neighbours' counts and shares take in part of that weight.", "The d shell of Sc is wide enough to take in part of the neighbours' states, so its weight in the filled states and at the Fermi level can be too high.", "These states are calculated without spin–orbit coupling, which would split Sn 5p."], "caution": "The crystal's structure or ground state is in some doubt; see the notes after the results.", "values": {"filled_shells": {"Sc 3d": {"electrons_per_atom": 1.7, "centre_eV": -2.01, "lower_mark_eV": -5.2, "upper_mark_eV": -0.3}, "Ru 4d": {"electrons_per_atom": 7.5, "centre_eV": -2.22, "lower_mark_eV": -4.0, "upper_mark_eV": -0.9}, "Sn 5s": {"electrons_per_atom": 1.4, "centre_eV": -7.79, "lower_mark_eV": -8.8, "upper_mark_eV": -3.5}, "Sn 5p": {"electrons_per_atom": 3.0, "centre_eV": -2.81, "lower_mark_eV": -4.5, "upper_mark_eV": -0.7}}, "states_at_the_fermi_level_per_eV_per_atom": 0.61, "mean_states_per_eV_per_atom_in_ranges_from_the_fermi_level": {"−1.5 to 0 eV": 0.87, "−0.3 to 0 eV": 0.63, "0 to 0.3 eV": 0.58, "0 to 1.5 eV": 0.59}, "shares_at_the_fermi_level_percent": {"Sc 3d": 37, "Ru 4d": 28, "Sn 5p": 25, "Sn 5s": 1, "the rest": 8}, "states_at_the_fermi_level_per_eV_per_atom_of_its_element": {"Sc 3d": 0.69, "Ru 4d": 0.51, "Sn 5s": 0.018, "Sn 5p": 0.47}}, "structure": {"origin_choice": 2, "cell": {"a": 4.389, "c": 6.39}, "sites": [["Sc", "2c", 0.25, 0.25, 0.2645], ["Ru", "2a", 0.75, 0.25, 0], ["Sn", "2c", 0.25, 0.25, 0.7516]], "relaxed_in": "r²SCAN", "starting_structure": "a calculated one from the Open Quantum Materials Database"}, "ground_state": {"method": "r²SCAN", "program": "our DFT code", "energy_above_hull_meV_per_atom": 59, "magnetic_order": "none"}, "notes_on_the_results": {"notes": ["Within 1.5 eV of the Fermi level the density of states, per eV and atom and averaged over about 0.1 eV, is highest (1.85) at the lower end of that range. Within 1.5 eV of the Fermi level it is lowest (0.25) at +0.80 eV.", "The remaining notes are on the crystal's structure and ground state.", "The crystal lies 59 meV per atom above another structure of this formula, one from OQMD in space group I4/mmm."]}, "run_times": {"this_property": ["Our DFT code, r²SCAN single point with density of states (6 atoms, 384 k-points, 2,475-point k-mesh for the density of states): 38 s on 4 vCPUs (Intel Xeon)."]}}